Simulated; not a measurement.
{"material": "amorphous SiO₂/largely crystalline HfO₂ with an oxide layer of 75% Ag and 25% Ti", "family": "dipole layers between amorphous silica and largely crystalline hafnia", "design": {"dopant": "Ag", "codopant": "Ti", "share": 25}, "added_cations_1e14_per_cm2": {"Ag": 5.44, "Ti": 1.81}, "method": "Learned potentials made this structure. NEP89 quenched the two films, and PET-MAD relaxed them, and then, with every mass set to 25 u, melted the middle of the stack at 5000 K, held it at 3200 K for 4.5 ps, cooled it to 1400 K in 9 ps and then to 100 K, and relaxed it. r²SCAN at 500 eV (PAW, Γ point, dipole correction) then relaxed it for up to 12 steps, towards 0.12 eV/Å. Atoms tagged 0 stayed where the potentials put them, and those tagged 2 moved as one body. The undoped stacks' and crystalline oxides' values were calculated beforehand in the DFT code, with the same PAW files. A threshold shift is the vacuum step of a blank, which is the same stack with a layer of HfO₂, less this stack's.", "check_against_measurements": "This method missed its check: for six elements, differences between mean shifts were 0.32 V off, where 0.25 was allowed and predicting no change gives 0.44. That supports a large change's direction, and not its size. The other quantities are unchecked. No measured shift was compared for Ag. Measured with Ti alone, in other stacks: about +0.25 V for 1 nm of its oxide (Maeng et al., Applied Physics Letters 96, 082905, 2010).", "limits": "There is no silicon channel, gate metal or fixed charge, and the layer was put at the interface by hand. The potentials have no explicit long-range electrostatics. PET-MAD's energies favour large dipoles more than r²SCAN's do, so it probably exaggerates differences between layers. The slab's free faces can set its gap. The melt's height is fixed by an assumed volume for each oxide, which the added thickness mostly repeats.", "note": "This is one small glass. Its step scatters from glass to glass by 0.6 to 1.2 V, depending on the layer, so only the mean of many is a prediction. A state's shares are as the DFT code divides it among the atoms, and another division would give other shares.", "zero_of_the_shifts": "The blank only adds HfO₂ to HfO₂, which should shift nothing, yet its vacuum step lies 0.26 ± 0.05 V from that of the stack with no layer, for an unknown cause. So the zero of these shifts is unsure by about that much, and those from the blank were mostly more negative than the measured ones.", "threshold_shift_of_all_cells_V": {"mean": -0.882, "standard_error": 0.079, "cells": 122, "mean_from_the_stack_with_no_layer": -0.603}, "r2SCAN": {"vacuum_step_hafnia_less_silica_eV": 0.309, "slab_gap_eV": 1.877, "highest_filled_state_shares": {"O": 0.6, "Si": 0.0, "Hf": 0.02, "Ag": 0.37, "Ti": 0.01}, "lowest_empty_state_shares": {"O": 0.39, "Si": 0.05, "Hf": 0.01, "Ag": 0.54, "Ti": 0.01}, "threshold_shift_V": -1.935, "largest_force_left_eV_per_angstrom": 0.069, "dopants": {"Ag": {"effective_coordination_number": 3.34, "oxygen_bond_angstrom": 2.342, "share_of_its_oxygens_on_Si": 0.67, "share_of_its_oxygens_on_Hf": 0.39}, "Ti": {"effective_coordination_number": 4.41, "oxygen_bond_angstrom": 1.862, "share_of_its_oxygens_on_Si": 0.44, "share_of_its_oxygens_on_Hf": 0.56}}, "Si_O_Si_bridges": 45, "oxygens_on_one_Si": 7, "O_O_bonds": 0}, "structure_from_the_learned_potentials": {"cell_angstrom": [10.5, 10.5, 29.0], "elements": "O Si O O O O O O O O O O O Si Si Si O O Si Si O O O O Si Si O Si Si O Si O Si O O O O Si O Si Si O O O Si O O O O O Si O O O O O O O Si O Si O Si O O Si Si Si Si O O O O Hf O O O Hf O O O Hf O O Hf O O Hf Hf O O Hf O O O O Hf O O O O Hf Hf O Hf O Hf Hf O Hf O O O Hf O O Hf O O Hf O O O Hf Hf O Hf O O O O Hf Hf O O Hf O O O O O Hf O O Ag O O O O Ag Ti Ti O Ag Ag O Ag Ag O", "tags": "100110001110111100110010000011100110110001111101011010011110000111001100121121222111221122211111122121222221211212221121221121112212211221112221111111111111111", "positions_angstrom": [[8.469, 9.101, 12.834], [8.002, 7.991, 6.251], [7.133, 3.147, 7.622], [7.764, 6.605, 9.753], [10.399, 5.153, 12.2], [8.863, 3.274, 5.714], [6.727, 7.056, 5.864], [1.797, 2.548, 8.701], [0.367, 9.644, 11.839], [3.571, 6.032, 13.154], [3.396, 7.389, 10.514], [3.029, 1.208, 6.787], [8.721, 0.712, 11.31], [3.656, 10.16, 12.393], [9.997, 3.598, 11.993], [2.743, 7.356, 13.688], [7.755, 9.486, 5.59], [6.931, 1.698, 5.365], [3.285, 4.504, 12.692], [1.43, 10.232, 10.76], [6.109, 5.636, 7.997], [7.339, 0.576, 7.726], [0.269, 3.056, 10.681], [2.779, 5.827, 8.603], [5.842, 5.8, 6.41], [6.678, 1.872, 8.492], [9.803, 2.257, 8.17], [6.895, 0.259, 6.167], [3.98, 8.81, 9.748], [1.161, 7.147, 13.34], [10.469, 6.062, 13.584], [10.271, 7.116, 8.382], [10.006, 3.238, 6.852], [0.667, 2.725, 15.912], [4.582, 3.53, 12.643], [5.298, 10.439, 6.169], [5.135, 5.521, 10.221], [7.658, 1.925, 11.521], [10.113, 4.796, 7.297], [2.876, 5.554, 7.003], [8.895, 7.682, 9.041], [6.851, 2.009, 10.087], [8.432, 3.354, 11.672], [4.606, 9.71, 11.102], [9.266, 9.683, 11.569], [2.256, 3.654, 13.622], [8.03, 8.326, 7.836], [2.847, 4.718, 11.089], [1.516, 6.285, 6.418], [4.361, 0.576, 13.49], [0.887, 3.506, 14.539], [4.183, 9.732, 8.335], [6.749, 1.762, 12.832], [0.881, 2.665, 6.202], [4.234, 6.1, 6.28], [9.115, 8.774, 10.2], [10.355, 2.883, 13.41], [2.348, 9.342, 9.841], [3.51, 5.862, 10.093], [3.01, 3.944, 6.81], [10.464, 6.344, 6.958], [6.355, 4.455, 5.595], [4.367, 0.51, 7.373], [9.009, 6.558, 13.919], [0.492, 0.598, 9.773], [6.129, 6.508, 9.353], [2.219, 2.569, 7.121], [7.271, 3.165, 6.009], [0.382, 2.13, 9.379], [5.491, 7.982, 9.373], [9.401, 7.14, 5.952], [5.075, 1.674, 8.275], [7.415, 1.999, 19.982], [9.157, 10.071, 23.207], [3.91, 9.962, 19.863], [0.423, 1.986, 19.859], [5.656, 8.607, 21.813], [9.158, 5.799, 19.497], [2.157, 0.83, 21.627], [2.157, 3.356, 21.815], [7.407, 0.864, 23.582], [7.389, 8.527, 18.41], [0.58, 5.124, 14.827], [0.476, 7.224, 19.858], [7.406, 7.489, 22.103], [3.905, 6.115, 23.574], [3.243, 4.816, 16.258], [4.1, 3.417, 17.403], [2.157, 10.072, 23.208], [3.908, 8.923, 23.634], [9.155, 0.825, 21.624], [5.616, 0.706, 19.504], [7.308, 7.247, 19.98], [2.324, 2.361, 18.033], [5.711, 2.059, 17.999], [5.683, 7.26, 17.955], [7.398, 3.277, 18.385], [3.907, 0.865, 23.578], [2.157, 8.606, 21.816], [9.069, 4.439, 17.96], [5.657, 6.082, 21.622], [2.078, 5.77, 19.507], [3.906, 2.24, 22.108], [9.156, 3.35, 21.818], [5.657, 4.824, 23.204], [7.404, 3.675, 23.633], [3.905, 7.491, 22.105], [0.333, 3.268, 18.153], [7.406, 8.923, 23.63], [3.947, 8.622, 18.433], [3.944, 1.912, 20.023], [0.408, 3.672, 23.633], [3.796, 4.711, 19.134], [5.658, 10.074, 23.207], [9.158, 8.602, 21.815], [0.404, 6.113, 23.583], [9.206, 0.599, 19.479], [3.944, 7.202, 19.974], [9.16, 6.074, 21.622], [2.24, 0.776, 19.45], [2.151, 6.079, 21.624], [3.907, 3.674, 23.633], [9.099, 1.975, 17.961], [0.381, 8.5, 18.195], [0.406, 7.485, 22.108], [0.537, 7.654, 16.286], [5.596, 5.82, 19.421], [2.24, 9.743, 17.952], [0.407, 8.922, 23.635], [7.406, 6.116, 23.574], [5.901, 4.562, 17.701], [2.156, 4.823, 23.206], [7.406, 2.238, 22.108], [2.406, 7.184, 17.976], [9.053, 7.293, 18.147], [0.407, 2.237, 22.107], [5.656, 3.357, 21.813], [7.473, 9.985, 19.75], [0.397, 9.996, 19.639], [0.388, 4.604, 19.849], [5.659, 0.831, 21.626], [9.157, 4.822, 23.207], [0.404, 0.862, 23.579], [7.344, 4.719, 19.81], [5.047, 6.172, 15.989], [2.477, 0.589, 11.714], [1.19, 5.079, 17.655], [3.158, 8.78, 13.051], [5.643, 9.732, 17.981], [8.003, 6.611, 12.005], [5.182, 2.195, 13.802], [1.839, 6.281, 16.394], [4.92, 2.698, 15.443], [9.592, 8.633, 14.834], [10.136, 0.664, 16.19], [9.155, 9.732, 17.725], [6.492, 9.146, 12.031], [3.849, 2.47, 10.333], [3.048, 7.342, 15.262]]}, "structure_after_r2SCAN": {"cell_angstrom": [10.5, 10.5, 29.0], "elements": "O Si O O O O O O O O O O O Si Si Si O O Si Si O O O O Si Si O Si Si O Si O Si O O O O Si O Si Si O O O Si O O O O O Si O O O O O O O Si O Si O Si O O Si Si Si Si O O O O Hf O O O Hf O O O Hf O O Hf O O Hf Hf O O Hf O O O O Hf O O O O Hf Hf O Hf O Hf Hf O Hf O O O Hf O O Hf O O Hf O O O Hf Hf O Hf O O O O Hf Hf O O Hf O O O O O Hf O O Ag O O O O Ag Ti Ti O Ag Ag O Ag Ag O", "tags": "100110001110111100110010000011100110110001111101011010011110000111001100121121222111221122211111122121222221211212221121221121112212211221112221111111111111111", "positions_angstrom": [[8.455, 9.146, 12.788], [8.002, 7.991, 6.251], [7.133, 3.147, 7.622], [7.774, 6.608, 9.746], [10.365, 5.194, 12.072], [8.863, 3.274, 5.714], [6.727, 7.056, 5.864], [1.797, 2.548, 8.701], [0.368, 9.646, 11.808], [3.64, 5.981, 13.007], [3.436, 7.385, 10.498], [3.029, 1.208, 6.787], [8.776, 0.741, 11.226], [3.67, 10.155, 12.323], [9.97, 3.641, 11.9], [2.819, 7.318, 13.542], [7.755, 9.486, 5.59], [6.931, 1.698, 5.365], [3.33, 4.454, 12.56], [1.439, 10.206, 10.726], [6.109, 5.636, 7.997], [7.339, 0.576, 7.726], [0.256, 3.048, 10.631], [2.779, 5.827, 8.603], [5.842, 5.8, 6.41], [6.678, 1.872, 8.492], [9.803, 2.257, 8.17], [6.895, 0.259, 6.167], [4.002, 8.8, 9.731], [1.243, 7.114, 13.166], [10.524, 6.081, 13.465], [10.271, 7.116, 8.382], [10.006, 3.238, 6.852], [0.755, 2.674, 15.714], [4.622, 3.473, 12.45], [5.298, 10.439, 6.169], [5.154, 5.525, 10.218], [7.699, 1.93, 11.473], [10.113, 4.796, 7.297], [2.876, 5.554, 7.003], [8.895, 7.682, 9.041], [6.842, 1.995, 10.076], [8.407, 3.39, 11.585], [4.638, 9.743, 11.035], [9.273, 9.706, 11.53], [2.298, 3.575, 13.446], [8.03, 8.326, 7.836], [2.832, 4.69, 10.99], [1.516, 6.285, 6.418], [4.389, 0.537, 13.427], [0.937, 3.486, 14.37], [4.183, 9.732, 8.335], [6.835, 1.699, 12.793], [0.881, 2.665, 6.202], [4.234, 6.1, 6.28], [9.117, 8.784, 10.176], [10.339, 2.904, 13.292], [2.355, 9.303, 9.821], [3.526, 5.858, 10.072], [3.01, 3.944, 6.81], [10.464, 6.344, 6.958], [6.355, 4.455, 5.595], [4.367, 0.51, 7.373], [9.087, 6.601, 13.857], [0.523, 0.57, 9.72], [6.144, 6.507, 9.352], [2.219, 2.569, 7.121], [7.271, 3.165, 6.009], [0.389, 2.106, 9.359], [5.508, 7.978, 9.332], [9.401, 7.14, 5.952], [5.075, 1.674, 8.275], [7.547, 1.944, 19.669], [9.29, 10.024, 22.897], [4.04, 9.924, 19.541], [0.541, 1.926, 19.572], [5.79, 8.56, 21.503], [9.286, 5.756, 19.199], [2.29, 0.783, 21.317], [2.291, 3.308, 21.505], [7.541, 0.817, 23.272], [7.514, 8.48, 18.09], [0.662, 5.098, 14.645], [0.6, 7.17, 19.562], [7.54, 7.442, 21.793], [4.039, 6.068, 23.264], [3.405, 4.782, 16.038], [4.208, 3.377, 17.256], [2.291, 10.025, 22.898], [4.042, 8.876, 23.324], [9.288, 0.778, 21.314], [5.752, 0.657, 19.194], [7.427, 7.197, 19.658], [2.427, 2.3, 17.754], [5.84, 2.027, 17.705], [5.805, 7.222, 17.639], [7.532, 3.249, 18.099], [4.041, 0.818, 23.268], [2.291, 8.558, 21.506], [9.204, 4.4, 17.666], [5.791, 6.034, 21.312], [2.192, 5.716, 19.25], [4.04, 2.193, 21.798], [9.29, 3.303, 21.508], [5.791, 4.777, 22.894], [7.537, 3.628, 23.323], [4.039, 7.444, 21.795], [0.444, 3.208, 17.907], [7.539, 8.876, 23.32], [4.081, 8.58, 18.119], [4.079, 1.884, 19.686], [0.542, 3.625, 23.323], [3.922, 4.672, 18.901], [5.791, 10.026, 22.897], [9.292, 8.555, 21.505], [0.538, 6.066, 23.273], [9.323, 0.546, 19.186], [4.096, 7.176, 19.668], [9.294, 6.027, 21.312], [2.365, 0.711, 19.148], [2.285, 6.032, 21.314], [4.041, 3.627, 23.323], [9.226, 1.924, 17.672], [0.515, 8.452, 17.914], [0.54, 7.438, 21.798], [0.686, 7.591, 16.025], [5.742, 5.8, 19.134], [2.362, 9.693, 17.644], [0.541, 8.874, 23.325], [7.54, 6.069, 23.264], [6.022, 4.529, 17.453], [2.29, 4.776, 22.896], [7.539, 2.19, 21.798], [2.529, 7.13, 17.732], [9.185, 7.246, 17.85], [0.541, 2.19, 21.797], [5.79, 3.31, 21.503], [7.602, 9.925, 19.436], [0.518, 9.943, 19.338], [0.509, 4.549, 19.578], [5.793, 0.784, 21.316], [9.291, 4.775, 22.897], [0.538, 0.815, 23.269], [7.486, 4.672, 19.527], [5.274, 6.082, 15.645], [2.484, 0.585, 11.659], [1.332, 5.009, 17.398], [3.196, 8.75, 12.909], [5.77, 9.7, 17.67], [7.918, 6.682, 12.054], [5.227, 2.164, 13.658], [1.992, 6.212, 16.185], [5.047, 2.715, 15.253], [9.65, 8.658, 14.76], [10.239, 0.625, 15.895], [9.288, 9.682, 17.419], [6.479, 9.226, 12.053], [3.865, 2.384, 10.337], [3.2, 7.328, 15.088]]}, "run_times": ["melt and quench of 2 cells with the learned potential PET-MAD, 64 runs (159 atoms): 2,038 to 5,096 s each on 4 vCPUs (AMD EPYC, Intel Xeon).", "r²SCAN relaxation, 122 runs (159 atoms): 91 to 1,051 s each on 16 vCPUs (AMD EPYC, Intel Xeon).", "HSE06 single point, 4 runs (159 atoms): 439 to 852 s each on 16 vCPUs (AMD EPYC, Intel Xeon)."]}